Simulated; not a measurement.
{"formula": "MgCr2S4", "space_group": "P-3m1", "property": "magnetocrystalline anisotropy and orbital moments", "method": {"name": "r²SCAN with spin–orbit coupling, in the projected form, by second variation", "program": "dft", "known_error": "On insulators with first-row d³ or high-spin d⁵ ions in our tests, it missed the measured anisotropy by up to 0.35 meV per magnetic atom. On eight of those in the DFT code, second variation missed by up to 0.13 meV, which was half of that crystal's measured value, and gave the wrong sign for one with a tiny anisotropy. r²SCAN has no unique form for spins that can tilt. On 60 random magnets with small cells, in the DFT code but with older PAW data and coarser k-meshes, the spin–orbit part in its multicollinear form, which we trust less, differed from the projected form's by a median of 21%, and had the other sign for 6. In the projected form, second variation came within 10% of self-consistent runs for 56 of the 58 of those that had both."}, "notes": ["These values belong to the calculated collinear order, which may well not be the real one, and another order would have others.", "The anisotropy is for 0 K, and includes the dipolar energy. We haven't tested the orbital moments against measurements.", "An element's sites are numbered as they come in the structure.", "The remaining notes are on the crystal's structure and ground state.", "Without a U, the gap in r²SCAN+rVV10 of a compound with moments on an open d shell can be several times too narrow.", "r²SCAN+rVV10 can choose the wrong magnetic order, or give one to a crystal that really has none."], "caution": "Some of these results are doubtful; see the notes after them.", "structure": {"cell": {"a": 3.493, "c": 11.562}, "sites": [["Mg", "1a", 0, 0, 0], ["Cr", "2c", 0, 0, 0.2682], ["S", "2d", "1/3", "2/3", 0.1348], ["S", "2d", "1/3", "2/3", 0.6281]], "relaxed_in": "r²SCAN+rVV10", "starting_structure": "a calculated one from the Materials Project"}, "values": {"anisotropy_constant_MJ_per_m3": 0.021, "anisotropy_energy_meV_per_magnetic_atom": 0.0079, "easy_axis": "c", "direction_is_clear_of_the_known_error": false, "spin_magnetisation_T": 0.57, "orbital_moments_μB": {"spins along c": {"Cr": -0.016}, "spins along a": {"Cr": -0.014}}}, "ground_state": {"method": "r²SCAN+rVV10", "program": "dft", "energy_above_hull_meV_per_atom": 89, "magnetic_order": "ferromagnetic", "kind_of_order_is_decided_in_this_method": false}, "notes_on_the_results": {"notes": ["Spin–orbit coupling is added to the collinear state by second variation. In r²SCAN the spin moments within atomic spheres are Cr 2.76, S2 −0.11 μB. Without spin–orbit coupling, and on a rough k-mesh, the gap is about 0.9 eV.", "The easy axis comes out as c. Spins at right angles to it, along a, cost 0.0079 meV per magnetic atom more, so K = 0.0208 MJ/m³, to within about 0.0001 from the k-points and their smearing. K is less than semilocal functionals usually miss by in an insulator, so which direction is easier isn't settled.", "In meV per magnetic atom, the energy along a less that along c is made of +0.049 from spin–orbit coupling in second variation and −0.041 from the dipolar fields between the atoms (without a sample's shape). Half the change in each element's spin–orbit energy is Mg +0.000, Cr +0.047, S +0.001. That splits what two elements cause together equally between them, and would add up to the first part if second order were exact.", "Orbital moments are means over a site's atoms, projected on orthogonalised (Löwdin) atomic orbitals, in second variation, and positive where parallel to the atom's spin.", "The anisotropy field 2|K|/M would be 0.091 T and the hardness 0.28, but no field, magnetic hardness or energy product is given as a value, since K's sign isn't settled.", "The dipolar part is summed over the spin density of the run without spin–orbit coupling. It leaves out each atom's field on itself, taking an atom to be all the points that lie nearest to it. With touching spheres as the atoms, it would be −0.038 meV per magnetic atom, in place of −0.041.", "In its projected form, r²SCAN sees the spin density only along the direction that is being tested, so a tilt of the spins away from that direction has no exchange field.", "The finest k-mesh has 1,152 points, with a smearing of 0.05 eV. The directions are compared by their free energies at that smearing. The PAW data and the cutoff, of 528 eV, are the defaults of the DFT code.", "The remaining notes are on the crystal's structure and ground state.", "The crystal lies 89 meV per atom above another structure of this formula, one from the Materials Project in space group Fd-3m.", "The magnetic order is undecided, since the lowest states are too close to rank with confidence.", "The gap depends on the order: in r²SCAN+rVV10 and on the same k-points, another state, with opposed spins and no net moment, has a gap that is 0.06 eV wider."]}, "run_times": {"this_property": ["r²SCAN single point (7 atoms, 144 k-points, spin-polarised): 16 s on 4 vCPUs (Intel Xeon).", "NumPy and SciPy, dipolar sum over the spin density: 7 s on 4 vCPUs (Intel Xeon).", "r²SCAN single point with force-theorem magnetic anisotropy, continued from the converged state (7 atoms, 144 k-points, 1,152-point k-mesh for the non-self-consistent bands, spin-polarised): 1.9 min on 4 vCPUs (Intel Xeon).", "Together these used 9.0 vCPU-minutes."]}}